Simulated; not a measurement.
{"formula": "CdAl4Sb4S", "space_group": "R3m", "property": "point defect", "of": {"defect": "N on S's site"}, "method": {"name": "HSE06 supercell at one k-point, with the atoms held where r²SCAN+rVV10 left them after a search in PBEsol, and corrected for its size", "program": "VASP 6.6.1, with our DFT code for the band gap and the permittivities, and pydefect 0.10.1 for the correction"}, "notes": ["Charges from +1 to −1 were calculated, in a supercell of 70 atoms whose images lie 11.4 Å apart. There, at one mean-value k-point, away from Γ, VASP relaxed ten defect structures with PBEsol, and then, with r²SCAN+rVV10, the best at each charge that the defect held. A relaxation stops, often at its first step in the second functional, once it is predicted to gain under 4 meV more in the first or 8 meV in the second, and that gain is counted. One that runs out of steps may have up to 50 meV left. The size correction (after Kumagai and Oba) uses a static permittivity of 11.3.", "Only the nearest neighbours are listed, so longer bonds may be left out.", "A shallow level's depth isn't the hybrid's own, since the model takes its mass and permittivity from the study in r²SCAN.", "The remaining notes are on the crystal's structure and ground state.", "Without spin–orbit coupling, a narrow gap in r²SCAN+rVV10 of a compound of Sb, Te, Hg or Tl can be too wide as well as too narrow.", "With spin–orbit coupling a gap in r²SCAN+rVV10 is usually too narrow, so it needn't be nearer the real one than the gap without."], "caution": "Some of these results are doubtful; see the notes after them.", "structure": {"cell": {"a": 4.325, "c": 52.529}, "sites": [["Cd", "3a", 0, 0, 0], ["Al", "3a", 0, 0, 0.1961], ["Al", "3a", 0, 0, 0.3936], ["Al", "3a", 0, 0, 0.5973], ["Al", "3a", 0, 0, 0.7948], ["Sb", "3a", 0, 0, 0.1452], ["Sb", "3a", 0, 0, 0.5465], ["Sb", "3a", 0, 0, 0.744], ["Sb", "3a", 0, 0, 0.9475], ["S", "3a", 0, 0, 0.3504]], "relaxed_in": "r²SCAN+rVV10", "starting_structure": "a calculated one, made by putting other elements into a structure from the Materials Project or the Crystallography Open Database and relaxing it with the learned potential PET-OMat"}, "values": {"host_band_gap_eV": 1.34, "stable_charges": [0, -1], "transition_levels": [{"charges": "0/-1", "above_valence_band_eV": 0.05, "below_conduction_band_eV": 1.29, "kind": "shallow acceptor"}]}, "ground_state": {"method": "r²SCAN+rVV10", "program": "our DFT code", "energy_above_hull_meV_per_atom": 16, "magnetic_order": "none"}, "notes_on_the_results": {"notes": ["VASP then ran HSE06 on two of the defect's structures and on the perfect cell, with the atoms held. Those are the states that were stable in r²SCAN or might become so, and the hybrid hasn't tested any other charge. The valence-band top is the perfect cell's highest level, moved by r²SCAN's step from its k-point to the true top, and the gap of 1.3 eV is HSE06's by our DFT code. These values leave out spin–orbit coupling, which narrows the ground state's gap by 0.20 eV.", "As the Fermi level rises through the gap, the defect's charge goes from 0 to −1. (0/−1) is shallow: no deeper state of its hole was found, and a hydrogen-like model with a calculated band mass of 0.48 free-electron masses binds it by roughly 0.051 eV. No positive state was found to be stable in the gap.", "Counting from the valence-band top, the study from r²SCAN+rVV10's energies, in the same gap, has (0/−1) shallow, about 0.051 eV from the valence-band top by a hydrogen-like model.", "At a charge of −1, it has 1 Al at 1.83 Å and 3 Cd at 2.25 Å, where S had 1 Al at 2.27 Å and 3 Cd at 2.65 Å.", "In HSE06 some of the charge is in a band at a charge of 0, so that state is left out.", "These further numbers aren't settled. A state at a charge of 0 isn't counted, since some of the charge is in a band. If it is counted, then by HSE06's own states, at 0 and −1, (0/−1) lies 0.03 eV inside the valence band. The energy of so spread a hole depends on the cell. At its one k-point, the perfect crystal's highest filled level lies 0.23 eV below the valence-band top, and the hole gains up to 0.07 eV by exchange with itself."], "on_the_method": {"known_error": "Only two deep acceptors' levels were checked, which were 0.06 and 0.13 eV deeper than measured."}}, "run_times": {"this_property": ["Our DFT code, r²SCAN single point, 2 runs (10 atoms): 10 s (49 k-points) and 15 s (169 k-points) on 4 vCPUs (AMD EPYC).", "Our DFT code, r²SCAN single point with band energies, 2 runs (10 atoms, 49 k-points): 8 s (bands at 3 k-points) and 13 s (bands at 28 k-points) on 4 vCPUs (AMD EPYC).", "Our DFT code, HSE06 single point (10 atoms, 64 k-points): 55 s on 16 vCPUs (Intel Xeon).", "Our DFT code, r²SCAN single point with band energies (10 atoms, 100 k-points, bands at 4 k-points): 16 s on 4 vCPUs (Intel Xeon Platinum 8124M).", "Our DFT code, r²SCAN DFPT Γ-point phonons, permittivity and Born charges with their ground state (10 atoms, 100 k-points, 200-point k-mesh for the density and further k-points of its own for the field's response): 5.7 min on 4 vCPUs (Intel Xeon 6975P-C).", "pydefect, finite-size charge corrections, 11 runs: 2 to 4 s each on 4 vCPUs (Intel Xeon), summing to 33 s.", "Its runs, timed or not, include those on the perfect crystal, and the semilocal search for the defect's structures."]}}